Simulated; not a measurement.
{"formula": "HfZrNi10", "space_group": "Pmmm", "property": "magnetic ground state among collinear orders", "method": {"name": "r²SCAN", "program": "dft", "known_error": "On metals of V to Ni other than oxides and halides in our tests, it told rightly whether a magnet has a net moment or is an antiferromagnet in 82 of 96, made strong magnets' net moments 14% too large on average, and gave moments to 13 of 22 that have no magnetic order. Its competing phases and elements may have used any of our builds. Put on one zero, their energies agreed within 0.13 meV per atom in nine of ten, but about one magnetic run in fifty ended in another state."}, "notes": ["The moments are spins alone, and a site's is that within a sphere whose radius is about 0.4 of its atom's shortest bond.", "A label such as Ni1 counts that element's sites, in the structure's order.", "The values with spin–orbit coupling rest on a further run, with no atom moved and the spins started along c. All the others leave it out.", "Moments that are too large can reverse the polarisation's sign, as they do in iron.", "In our tests r²SCAN made most magnetic metals' net moments too large, a few by over half. A weak moment can be several times too large, and even a large one may not be real."], "caution": "Some of these results are doubtful; see the notes after them.", "structure": {"cell": {"a": 3.91, "b": 4.691, "c": 8.126}, "sites": [["Hf", "1a", 0, 0, 0], ["Zr", "1g", 0, 0.5, 0.5], ["Ni", "1d", 0.5, 0, 0.5], ["Ni", "1f", 0.5, 0.5, 0], ["Ni", "2q", 0, 0, 0.3323], ["Ni", "2r", 0, 0.5, 0.1657], ["Ni", "4v", 0.5, 0.2489, 0.2486]], "relaxed_in": "r²SCAN", "starting_structure": "a calculated one from the Alexandria database"}, "values": {"magnetic_order": "ferromagnetic", "kind_of_order_is_decided_in_this_method": true, "net_moment_μB_per_formula_unit": 3.08, "magnetisation_T": 0.24, "site_moments_μB": {"Hf": -0.07, "Zr": -0.08, "Ni1": 0.42, "Ni2": 0.44, "Ni3": 0.28, "Ni4": 0.28, "Ni5": 0.43}, "spin_polarisation_at_fermi_level_percent": -50, "with_spin_orbit": {"sizes_of_spin_moments_μB": {"Ni": {"from": 0.28, "to": 0.45}}, "net_spin_moment_μB_per_formula_unit": 3.14}, "without_it_on_the_same_k_points": {"sizes_of_spin_moments_μB": {"Ni": {"from": 0.28, "to": 0.45}}, "net_spin_moment_μB_per_formula_unit": 3.16}, "list_of_orders": [{"order": "parallel spins", "energy_meV_per_magnetic_atom": 0}, {"order": "no moments", "energy_meV_per_magnetic_atom": 17.2}]}, "ground_state": {"method": "r²SCAN", "program": "dft", "energy_above_hull_meV_per_atom": 48}, "notes_on_the_results": {"notes": ["By their coarse meshes of k-points, the list's energies can be several meV off.", "The polarisation is averaged over about 0.1 eV, and is negative since it favours the minority spin.", "DFT often gives a metal weak moments that the real one lacks, so this one's may not be real.", "This is the lowest state found from 12 collinear starts. The list's distances and energies, per Ni, are from rougher runs with fewer k-points, on the structure relaxed from parallel spins. With the two compared states relaxed and with the full k-points, the best other state lies 16.7 meV per Ni higher."]}}